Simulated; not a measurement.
{"series": "A molecule breaks one of its bonds on a bare surface (the surface: bare bixbyite In₂O₃(111))", "what_changes": "the etchant", "about": "These values are gathered from the members' own records, and the series may have further members that aren't given here. A pair of members is compared in the methods that have both. The methods disagree on it if two put it in opposite orders, each by more than any stated margin, and it's otherwise too close to tell if one is within that margin. Signs are counted likewise. A percentage is null where the mean size is within the margin. Agreement between methods doesn't show that they're right.", "quantities": [{"quantity": "the barrier from the lowest earlier minimum on the surface to the saddle, in eV"}, {"quantity": "the largest rise on the whole way from the reactants to the products, any desorption included, in eV"}, {"quantity": "the saddle's energy from the gas, in eV"}, {"quantity": "the adsorption energy, in eV", "methods_and_checks": ["Plane-wave PAW DFT on slabs in VASP 6.6.1, with no zero-point terms. A learned potential proposed the structures, r²SCAN+rVV10 converged them, and any other method is a single point on those. This sort of step hasn't been checked against measurements. Where 17 saddles from the same search were set against experiments, mostly for small molecules on silicon and metals, r²SCAN+rVV10's energy from the gas was off by 0.38 eV on average (70% of their mean size), and too low in 16. These checks, and any counts of repeated searches, are from calculations in our DFT code, another code. The quickest 26 of 28 steps that were searched afresh in both codes had the same sort of outcome, though in one a search found only a part of the path. Their r²SCAN+rVV10 barriers and other energies differed by a mean 0.018 eV (under 2%), and by at most 0.05 eV but for two reaction energies (0.13 and 0.28 eV), whose searches probably found different products. The other 2 weren't compared. RPBE has no dispersion term, so can put a state that dispersion binds, as it does a large adsorbed molecule, far too high. The methods' agreement is therefore also counted without it."], "members": [{"member": "Br₂", "note": "Its own record lists a doubt.", "r²SCAN+rVV10": -0.88, "HSE06-D3(BJ)": -0.8, "rev-vdW-DF2": -0.8, "RPBE": -0.02}, {"member": "CCl₄", "r²SCAN+rVV10": -0.89, "HSE06-D3(BJ)": -0.86, "RPBE": 0.26}, {"member": "CF₃I", "r²SCAN+rVV10": -0.86, "HSE06-D3(BJ)": -0.85, "RPBE": 0.06}, {"member": "CF₄", "r²SCAN+rVV10": -0.34, "HSE06-D3(BJ)": -0.23, "rev-vdW-DF2": -0.23, "RPBE": 0.16}, {"member": "CHF₃", "r²SCAN+rVV10": -0.63, "HSE06-D3(BJ)": -0.5, "rev-vdW-DF2": -0.46, "RPBE": 0.05}, {"member": "CH₂F₂", "r²SCAN+rVV10": -0.74, "HSE06-D3(BJ)": -0.59, "rev-vdW-DF2": -0.56, "RPBE": -0.01}, {"member": "CH₃Cl", "r²SCAN+rVV10": -0.83, "HSE06-D3(BJ)": -0.8, "rev-vdW-DF2": -0.71, "RPBE": -0.1}, {"member": "CH₃F", "r²SCAN+rVV10": -0.68, "HSE06-D3(BJ)": -0.57, "rev-vdW-DF2": -0.56, "RPBE": -0.17}, {"member": "ClF₃", "note": "Its lowest adsorbed state is an adduct, at -1.51 eV in r²SCAN+rVV10."}, {"member": "Cl₂", "note": "Its own record lists a doubt.", "r²SCAN+rVV10": -0.67, "HSE06-D3(BJ)": -0.54, "rev-vdW-DF2": -0.58, "RPBE": 0.07}, {"member": "F₂", "r²SCAN+rVV10": -0.46, "HSE06-D3(BJ)": 0.12, "rev-vdW-DF2": -0.5, "RPBE": -0.19}, {"member": "NF₃", "note": "Its own record lists a doubt.", "r²SCAN+rVV10": -0.45, "HSE06-D3(BJ)": -0.29, "rev-vdW-DF2": -0.29, "RPBE": 0.21}, {"member": "SF₄", "note": "The gas is whole there, but already has a chemical bond to the surface.", "r²SCAN+rVV10": -0.8, "HSE06-D3(BJ)": -0.54, "rev-vdW-DF2": -0.59, "RPBE": 0.28}, {"member": "SF₆", "note": "Its own record lists a doubt.", "r²SCAN+rVV10": -0.43, "HSE06-D3(BJ)": -0.37, "rev-vdW-DF2": -0.3, "RPBE": 0.22}, {"member": "SOCl₂", "r²SCAN+rVV10": -1.06, "HSE06-D3(BJ)": -1.03, "rev-vdW-DF2": -0.89, "RPBE": 0.0}]}, {"quantity": "the reaction energy, in eV", "methods_and_checks": ["Plane-wave PAW DFT on slabs in VASP 6.6.1, with no zero-point terms. A learned potential proposed the structures, r²SCAN+rVV10 converged them, and any other method is a single point on those. This sort of step hasn't been checked against measurements. Where 17 saddles from the same search were set against experiments, mostly for small molecules on silicon and metals, r²SCAN+rVV10's energy from the gas was off by 0.38 eV on average (70% of their mean size), and too low in 16. These checks, and any counts of repeated searches, are from calculations in our DFT code, another code. The quickest 26 of 28 steps that were searched afresh in both codes had the same sort of outcome, though in one a search found only a part of the path. Their r²SCAN+rVV10 barriers and other energies differed by a mean 0.018 eV (under 2%), and by at most 0.05 eV but for two reaction energies (0.13 and 0.28 eV), whose searches probably found different products. The other 2 weren't compared. RPBE has no dispersion term, so can put a state that dispersion binds, as it does a large adsorbed molecule, far too high. The methods' agreement is therefore also counted without it. A member's note names its product. In a plain one just one of the gas's bonds has parted, no halogen has taken the site of one of the surface's anions, and no two of those have bonded. A product that has reacted further can lie far lower, and so doesn't compare with plain ones."], "members": [{"member": "Br₂", "note": "Its own record lists a doubt. Its path ends as Br (on 1 O) + Br (on 2 In). It's to the lowest product found, which is at another bond or site than the path. The path's own is -1.57 eV in r²SCAN+rVV10. The lowest product found is another form of Br (on 1 O) + Br (on 2 In).", "HSE06-D3(BJ)": -1.95, "rev-vdW-DF2": -1.61, "RPBE": -0.74}, {"member": "CCl₄", "note": "Its path ends as CCl₃ (near the surface, with no covalent bond to it) + Cl (on 2 In), where the CCl₃ is held as a cation, with a Bader charge of +0.6. It's to the lowest product found, which is at another bond or site than the path. The path's own is -0.49 eV in r²SCAN+rVV10. The lowest product found with no other bond of the gas parted is CCl₃ (on 1 O) + Cl (on 2 In).", "r²SCAN+rVV10": -3.31, "HSE06-D3(BJ)": -3.35, "rev-vdW-DF2": -2.84}, {"member": "CF₃I", "note": "Its path ends as CF₃ (on 1 O) + I (on 3 In).", "r²SCAN+rVV10": -3.71, "HSE06-D3(BJ)": -3.83, "rev-vdW-DF2": -3.21, "RPBE": -2.14}, {"member": "CF₄", "note": "Its path ends as CF₃ (on 1 O) + F (on 2 In). DFT also met a lower product, in which F122 has taken O119's site, for a reaction energy of -2.77 eV in r²SCAN+rVV10.", "r²SCAN+rVV10": -2.32, "HSE06-D3(BJ)": -2.14, "rev-vdW-DF2": -1.99, "RPBE": -1.33}, {"member": "CHF₃", "note": "Its path ends as CHF₂ (on 1 O) + F (on 2 In). It's to the lowest product found, which is at another bond or site than the path. The path's own is -2.26 eV in r²SCAN+rVV10. The lowest product found with no other bond of the gas parted, no halogen in an anion's site and no new bond between anions is CHF₂ (on 1 In and 1 O) + F (on 2 In). DFT also met a lower product, in which F123 has taken O119's site, for a reaction energy of -2.79 eV in r²SCAN+rVV10.", "r²SCAN+rVV10": -2.36, "HSE06-D3(BJ)": -2.13, "rev-vdW-DF2": -1.99, "RPBE": -1.29}, {"member": "CH₂F₂", "note": "Its path ends as CH₂F (on 1 O) + F (on 2 In). It's to the lowest product found, which is at another bond or site than the path. The path's own is -2.26 eV in r²SCAN+rVV10. The lowest product found with no other bond of the gas parted, no halogen in an anion's site and no new bond between anions is CH₂F (on 1 In and 1 O) + F (on 2 In). DFT also met a lower product, in which F124 has taken O119's site, for a reaction energy of -2.65 eV in r²SCAN+rVV10.", "r²SCAN+rVV10": -2.37, "HSE06-D3(BJ)": -2.15, "rev-vdW-DF2": -2.02, "RPBE": -1.35}, {"member": "CH₃Cl", "note": "Its path ends as CH₃ (on 1 O) + Cl (on 2 In). It's to the lowest product found, which is at another bond or site than the path. The path's own is -1.98 eV in r²SCAN+rVV10. The lowest product found with no other bond of the gas parted is another form of CH₃ (on 1 O) + Cl (on 2 In).", "r²SCAN+rVV10": -2.58, "HSE06-D3(BJ)": -2.57, "rev-vdW-DF2": -2.28, "RPBE": -1.48}, {"member": "CH₃F", "note": "Its path ends as CH₃ (on 1 O) + F (on 2 In).", "r²SCAN+rVV10": -2.2, "HSE06-D3(BJ)": -2.04, "rev-vdW-DF2": -1.93, "RPBE": -1.34}, {"member": "COF₂", "note": "Its path ends as COF (on 1 In and 1 O) + F (on 2 In), with the surface's In106–O115 parted. It's to the lowest product found, which is at another bond or site than the path. The path's own is -2.42 eV in r²SCAN+rVV10. The lowest product also has In108–O120 parted, which its energy includes. The lowest product found with no other bond of the gas parted, no halogen in an anion's site and no new bond between anions is another form of COF (on 1 In and 1 O) + F (on 2 In). DFT also met a lower product, in which F123 has taken O119's site, for a reaction energy of -3.41 eV in r²SCAN+rVV10.", "r²SCAN+rVV10": -2.95, "HSE06-D3(BJ)": -2.85, "rev-vdW-DF2": -2.52, "RPBE": -1.84}, {"member": "ClF₃", "note": "Its own record lists a doubt. Its path ends as ClF₂ (on 1 In and 1 O) + F (on 2 In). It's to the lowest product found, which is at another bond or site than the path. The path's own is -3.02 eV in r²SCAN+rVV10. The lowest product also has In103–O118 parted, which its energy includes. The lowest product found with no other bond of the gas parted, no halogen in an anion's site and no new bond between anions is another form of ClF₂ (on 1 In and 1 O) + F (on 2 In). DFT also met a lower product, in which F123 has taken O119's site, for a reaction energy of -4.06 eV in r²SCAN+rVV10.", "r²SCAN+rVV10": -3.29, "HSE06-D3(BJ)": -3.15, "rev-vdW-DF2": -2.79, "RPBE": -1.99}, {"member": "Cl₂", "note": "Its own record lists a doubt. Its path ends as Cl (on 1 In and 1 O) + Cl (on 2 In), with the surface's In103–O115 parted. It's to the lowest product found, which is at another bond or site than the path. The path's own is -1.48 eV in r²SCAN+rVV10. The lowest product found is Cl (on 1 O) + Cl (on 2 In).", "r²SCAN+rVV10": -2.07, "HSE06-D3(BJ)": -2.03, "rev-vdW-DF2": -1.73, "RPBE": -0.98}, {"member": "F₂", "note": "Its path ends as F (on 1 In and 1 O) + F (on 2 In), with the surface's In103–O115 parted. It's to the lowest product found, which is at another bond or site than the path. The path's own is -2.99 eV in r²SCAN+rVV10. The lowest product found is 2 F (each on 2 In), which leaves two unpaired electrons on the surface's anions. The product's fragments have taken electrons from the slab's valence band, which all but closes its gap. Semilocal DFT tends to spread such holes out, and so probably puts this product too low.", "r²SCAN+rVV10": -4.09, "HSE06-D3(BJ)": -3.52, "rev-vdW-DF2": -3.47, "RPBE": -3.02}, {"member": "NF₃", "note": "Its own record lists a doubt. Its path ends as F (on 2 In) + NF₂ (on 1 In and 1 O), with the surface's In103–O118 parted.", "r²SCAN+rVV10": -2.84, "HSE06-D3(BJ)": -2.6, "rev-vdW-DF2": -2.48, "RPBE": -1.7}, {"member": "SF₄", "note": "Its path ends as F (on 2 In) + SF₃ (on 1 O). It's to the lowest product found, which is at another bond or site than the path. The path's own is -2.01 eV in r²SCAN+rVV10. The lowest product found with no other bond of the gas parted, no halogen in an anion's site and no new bond between anions is another form of F (on 2 In) + SF₃ (on 1 O). DFT also met a lower product, in which another of the gas's bonds is stretched by over a fifth, for a reaction energy of -3.05 eV in r²SCAN+rVV10. DFT also met a lower product, in which F122 has taken O119's site, for a reaction energy of -3.83 eV in r²SCAN+rVV10.", "r²SCAN+rVV10": -2.59, "HSE06-D3(BJ)": -2.46, "rev-vdW-DF2": -2.19, "RPBE": -1.36}, {"member": "SF₆", "note": "Its own record lists a doubt. Its path ends as F (on 2 In) + SF₅ (on 1 O). It's to the lowest product found, which is at another bond or site than the path. The path's own is -2.29 eV in r²SCAN+rVV10. The lowest product found with no other bond of the gas parted, no halogen in an anion's site and no new bond between anions is F (on 2 In) + SF₅ (on 1 In and 1 O). DFT also met a lower product, in which F122 has taken O119's site, for a reaction energy of -2.89 eV in r²SCAN+rVV10.", "r²SCAN+rVV10": -2.43, "HSE06-D3(BJ)": -2.28, "rev-vdW-DF2": -2.07, "RPBE": -1.17}, {"member": "SOCl₂", "note": "Its path ends as Cl (on 2 In) + SOCl (on 1 In and 1 O), with the surface's In106–O115 parted. It's to the lowest product found, which is at another bond or site than the path. The path's own is -2.95 eV in r²SCAN+rVV10. The lowest product also has In105–O119 parted, which its energy includes. The lowest product found with no other bond of the gas parted is another form of Cl (on 2 In) + SOCl (on 1 In and 1 O).", "r²SCAN+rVV10": -3.48, "HSE06-D3(BJ)": -3.65, "rev-vdW-DF2": -2.92, "RPBE": -1.85}]}]}